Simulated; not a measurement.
{"formula": "NiIr2Zn", "space_group": "Cm", "property": "band gap", "method": {"name": "HSE06, without phonons or spin–orbit coupling", "program": "dft", "known_error": "In our tests HSE06 closed several narrow gaps, of up to 0.3 eV, and an optical one of 0.75 eV. A zero can also be false where the real crystal has a lower symmetry."}, "structure": {"cell": {"a": 8.796, "b": 2.724, "c": 4.471, "beta": 100.41}, "sites": [["Ni", "2a", 0, 0, 0], ["Ir", "2a", 0.2534, 0, 0.7219], ["Ir", "2a", 0.5068, 0, 0.5096], ["Zn", "2a", 0.7511, 0, 0.2146]], "relaxed_in": "r²SCAN", "starting_structure": "a calculated one from the Alexandria database"}, "values": {"band_gap_eV": 0.0, "band_gap_with_spin_orbit_eV": null}, "ground_state": {"method": "r²SCAN", "program": "dft", "energy_above_hull_meV_per_atom": 44, "band_gap_eV": 0.0, "band_gap_with_spin_orbit_eV": 0.0, "magnetic_order": "none"}, "notes_on_the_results": {"notes": ["HSE06 with spin–orbit coupling wasn't run, since so plain a metal would have no gap with it either."]}, "run_times": {"this_property": ["HSE06 single point with band energies (4 atoms, 270 k-points, bands at 12 k-points): 23 s on 16 vCPUs (Intel Xeon)."]}}